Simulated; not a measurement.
{"formula": "Sr3NiNb2O9", "space_group": "P-3m1", "property": "band gap", "method": {"name": "HSE06, without phonons or spin–orbit coupling", "program": "dft", "known_error": "In our tests on 44 magnetic insulators of 3d metals, HSE06 missed the measured gap, mostly an edge of absorption, by 0.7 eV on average, and was usually too wide."}, "notes": ["Whether the gap is direct is judged in the zone of the magnetic cell, which is twice as large as the crystal's primitive cell and folds its bands.", "Excitations within a partly filled d shell can absorb light far below this gap.", "The remaining notes are on the crystal's structure and ground state.", "r²SCAN+U can choose the wrong magnetic order, or give one to a crystal that really has none."], "structure": {"cell": {"a": 5.646, "c": 6.94}, "sites": [["Sr", "1a", 0, 0, 0], ["Sr", "2d", "1/3", "2/3", 0.3356], ["Ni", "1b", 0, 0, 0.5], ["Nb", "2d", "1/3", "2/3", 0.8194], ["O", "3e", 0.5, 0, 0], ["O", "6i", 0.1688, 0.8312, 0.6715]], "relaxed_in": "r²SCAN+U (U = 2.4 eV on Ni)", "starting_structure": "a calculated one, made by putting other elements into a structure from the Materials Project or the Crystallography Open Database and relaxing it with the learned potential PET-OMat"}, "values": {"band_gap_eV": 4.07, "gap_type": "indirect", "least_direct_gap_eV": 4.28, "sizes_of_the_largest_moments_within_atomic_spheres_μB": {"Ni": 1.72}}, "ground_state": {"method": "r²SCAN+U", "program": "dft", "energy_above_hull_meV_per_atom": 0, "band_gap_eV": 3.09, "magnetic_order": "antiferromagnetic"}, "run_times": {"this_property": ["HSE06 single point with band energies (30 atoms, 18 k-points, bands at 8 k-points, spin-polarised): 72 s on 16 vCPUs (AMD EPYC)."]}}